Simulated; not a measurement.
{"formula": "C12H15FN2O4", "space_group": "C2", "property": "electric field gradients and quadrupole couplings", "method": {"name": "r²SCAN+rVV10", "program": "dft", "known_error": "In our tests on 74 crystals, 83 quadrupole couplings of various elements lay typically 10% from the measured ones, and within 25% four times in five, though small ones can be far off."}, "notes": ["The gradients are for atoms at rest. Vzz is the tensor's principal value of largest size. A coupling is the size of eQVzz/h, for the isotope's tabulated quadrupole moment Q (Stone, IAEA, INDC(NDS)-0833, 2021). A site's number counts its element's sites in the structure's order.", "Our tests had no ²H, and no ¹⁴N in a molecule. Where water or a CH₃, NH₃ or NH₄ group turns, a measured coupling is an average, and can be far smaller.", "The remaining notes are on the crystal's structure and ground state.", "In a crystal of molecules, the gap in r²SCAN+rVV10 was typically 35 to 45% narrower than by G₀W₀ in our tests."], "caution": "Some of these results are doubtful; see the notes after them.", "values": {"sites": {"C1": {"Vzz_1e21_V_per_m2": 3.09, "asymmetry": 0.96}, "C2": {"Vzz_1e21_V_per_m2": 0.99, "asymmetry": 0.24}, "C3": {"Vzz_1e21_V_per_m2": 1.3, "asymmetry": 0.56}, "C4": {"Vzz_1e21_V_per_m2": 2.12, "asymmetry": 0.62}, "C5": {"Vzz_1e21_V_per_m2": -3.21, "asymmetry": 0.48}, "C6": {"Vzz_1e21_V_per_m2": 3.74, "asymmetry": 0.31}, "C7": {"Vzz_1e21_V_per_m2": 0.33, "asymmetry": 0.91}, "C8": {"Vzz_1e21_V_per_m2": 3.13, "asymmetry": 0.2}, "C9": {"Vzz_1e21_V_per_m2": 2.75, "asymmetry": 0.54}, "C10": {"Vzz_1e21_V_per_m2": 3.72, "asymmetry": 0.34}, "C11": {"Vzz_1e21_V_per_m2": 2.3, "asymmetry": 0.97}, "C12": {"Vzz_1e21_V_per_m2": 5.53, "asymmetry": 0.2}, "H1": {"Vzz_1e21_V_per_m2": 2.89, "asymmetry": 0.02, "isotope": "2H", "quadrupole_coupling_size_MHz": 0.199, "highest_NQR_line_MHz": 0.151}, "H2": {"Vzz_1e21_V_per_m2": 2.47, "asymmetry": 0.17, "isotope": "2H", "quadrupole_coupling_size_MHz": 0.171, "highest_NQR_line_MHz": 0.135}, "H3": {"Vzz_1e21_V_per_m2": 2.78, "asymmetry": 0.02, "isotope": "2H", "quadrupole_coupling_size_MHz": 0.192, "highest_NQR_line_MHz": 0.145}, "H4": {"Vzz_1e21_V_per_m2": 3.35, "asymmetry": 0.14, "isotope": "2H", "quadrupole_coupling_size_MHz": 0.231, "highest_NQR_line_MHz": 0.181}, "H5": {"Vzz_1e21_V_per_m2": 2.82, "asymmetry": 0.02, "isotope": "2H", "quadrupole_coupling_size_MHz": 0.195, "highest_NQR_line_MHz": 0.147}, "H6": {"Vzz_1e21_V_per_m2": 2.7, "asymmetry": 0.08, "isotope": "2H", "quadrupole_coupling_size_MHz": 0.186, "highest_NQR_line_MHz": 0.144}, "H7": {"Vzz_1e21_V_per_m2": 2.66, "asymmetry": 0.03, "isotope": "2H", "quadrupole_coupling_size_MHz": 0.184, "highest_NQR_line_MHz": 0.139}, "H8": {"Vzz_1e21_V_per_m2": 3.72, "asymmetry": 0.15, "isotope": "2H", "quadrupole_coupling_size_MHz": 0.257, "highest_NQR_line_MHz": 0.202}, "H9": {"Vzz_1e21_V_per_m2": 2.6, "asymmetry": 0.05, "isotope": "2H", "quadrupole_coupling_size_MHz": 0.179, "highest_NQR_line_MHz": 0.137}, "H10": {"Vzz_1e21_V_per_m2": 2.74, "asymmetry": 0.1, "isotope": "2H", "quadrupole_coupling_size_MHz": 0.189, "highest_NQR_line_MHz": 0.147}, "H11": {"Vzz_1e21_V_per_m2": 2.61, "asymmetry": 0.06, "isotope": "2H", "quadrupole_coupling_size_MHz": 0.18, "highest_NQR_line_MHz": 0.138}, "H12": {"Vzz_1e21_V_per_m2": 2.82, "asymmetry": 0.04, "isotope": "2H", "quadrupole_coupling_size_MHz": 0.195, "highest_NQR_line_MHz": 0.148}, "H13": {"Vzz_1e21_V_per_m2": 2.83, "asymmetry": 0.06, "isotope": "2H", "quadrupole_coupling_size_MHz": 0.196, "highest_NQR_line_MHz": 0.15}, "H14": {"Vzz_1e21_V_per_m2": 2.61, "asymmetry": 0.05, "isotope": "2H", "quadrupole_coupling_size_MHz": 0.181, "highest_NQR_line_MHz": 0.138}, "H15": {"Vzz_1e21_V_per_m2": 2.54, "asymmetry": 0.05, "isotope": "2H", "quadrupole_coupling_size_MHz": 0.176, "highest_NQR_line_MHz": 0.134}, "O1": {"Vzz_1e21_V_per_m2": -14.6, "asymmetry": 0.37, "isotope": "17O", "quadrupole_coupling_size_MHz": 9.03, "highest_NQR_line_MHz": 2.64}, "O2": {"Vzz_1e21_V_per_m2": -15.4, "asymmetry": 0.99, "isotope": "17O", "quadrupole_coupling_size_MHz": 9.51, "highest_NQR_line_MHz": 2.52}, "O3": {"Vzz_1e21_V_per_m2": -13.0, "asymmetry": 0.7, "isotope": "17O", "quadrupole_coupling_size_MHz": 8.03, "highest_NQR_line_MHz": 2.23}, "O4": {"Vzz_1e21_V_per_m2": -17.0, "asymmetry": 0.95, "isotope": "17O", "quadrupole_coupling_size_MHz": 10.5, "highest_NQR_line_MHz": 2.81}, "N1": {"Vzz_1e21_V_per_m2": -5.5, "asymmetry": 0.57, "Vzz_axis": "at 87° to the line to its nearest atom, an H", "isotope": "14N", "quadrupole_coupling_size_MHz": 2.72, "highest_NQR_line_MHz": 2.43}, "N2": {"Vzz_1e21_V_per_m2": -7.09, "asymmetry": 0.05, "Vzz_axis": "at 88° to its shortest bond (to C)", "isotope": "14N", "quadrupole_coupling_size_MHz": 3.51, "highest_NQR_line_MHz": 2.67}, "F": {"Vzz_1e21_V_per_m2": 28.0, "asymmetry": 0.04}}}, "structure": {"cell": {"a": 19.921, "b": 8.346, "c": 6.781, "beta": 97.27}, "sites": [["C", "4c", 0.0029, 0, 0.2697], ["C", "4c", 0.0376, 0.7109, 0.2421], ["C", "4c", 0.0542, 0.8843, 0.2365], ["C", "4c", 0.0882, 0.2124, 0.2664], ["C", "4c", 0.1166, 0.9392, 0.2128], ["C", "4c", 0.1219, 0.4059, 0.7765], ["C", "4c", 0.1526, 0.5726, 0.8197], ["C", "4c", 0.1766, 0.6507, 0.6359], ["C", "4c", 0.2074, 0.5631, 0.9922], ["C", "4c", 0.2038, 0.1491, 0.2087], ["C", "4c", 0.2276, 0.092, 0.0199], ["C", "4c", 0.2477, 0.5959, 0.6128], ["H", "4c", 0.0108, 0.6846, 0.8453], ["H", "4c", 0.0102, 0.246, 0.6938], ["H", "4c", 0.0326, 0.673, 0.3938], ["H", "4c", 0.0707, 0.4113, 0.5095], ["H", "4c", 0.0764, 0.6368, 0.1883], ["H", "4c", 0.1104, 0.3536, 0.9162], ["H", "4c", 0.1115, 0.6486, 0.8609], ["H", "4c", 0.1337, 0.8592, 0.6674], ["H", "4c", 0.1435, 0.6139, 0.5019], ["H", "4c", 0.1574, 0.859, 0.1859], ["H", "4c", 0.1581, 0.3274, 0.7153], ["H", "4c", 0.1924, 0.5277, 0.1344], ["H", "4c", 0.19, 0.0798, 0.8902], ["H", "4c", 0.2024, 0.2797, 0.2105], ["H", "4c", 0.2495, 0.4661, 0.5908], ["O", "4c", 0.0562, 0.9691, 0.7077], ["O", "4c", 0.0598, 0.4122, 0.6465], ["O", "4c", 0.1033, 0.3553, 0.2918], ["O", "4c", 0.1787, 0.82, 0.6515], ["N", "4c", 0.0241, 0.1584, 0.2762], ["N", "4c", 0.134, 0.0981, 0.2246], ["F", "4c", 0.2324, 0.1661, 0.5585]], "relaxed_in": "r²SCAN+rVV10", "starting_structure": "a measured one from the Crystallography Open Database"}, "ground_state": {"method": "r²SCAN+rVV10", "program": "dft", "energy_above_hull_meV_per_atom": 212, "magnetic_order": "none"}, "notes_on_the_results": {"notes": ["By Löwdin's projections, N1's p orbital along the axis of Vzz holds 1.55 electrons, and the two across it 1.26 each on average; N2's p orbital along the axis of Vzz holds 1.52 electrons, and the two across it 1.19 each on average. These counts move charge from anions to cations, so they compare only between sites with like neighbours, and to about 0.03 electron. In our tests such counts followed large changes of a gradient, but not always those of about 10%.", "Where the asymmetry is near 1, Vzz's sign and axis say little."]}, "run_times": {"this_property": ["r²SCAN+rVV10 single point with electric field gradients (68 atoms, 75 k-points): 21 s on 16 vCPUs (AMD EPYC).", "r²SCAN+rVV10 single point (68 atoms, 75 k-points): 40 s on 16 vCPUs (AMD EPYC).", "Together these used 16 vCPU-minutes."]}}